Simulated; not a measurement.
{"conductor": "Mo (bcc)", "grain_boundary": "asymmetric 33.6° boundary (-2 -13 5)/(-3 -3 2) (Σ33)", "guest": "O", "series": ["O at the asymmetric 33.6° boundary (-2 -13 5)/(-3 -3 2) (Σ33) of Mo (bcc)", "2.86 guests per nm² at the asymmetric 33.6° boundary (-2 -13 5)/(-3 -3 2) (Σ33) of Mo (bcc)"], "method_of_the_energies": "Plane-wave PAW DFT in our DFT code, at 0 K, without vibrations or spin–orbit coupling. The periodic cell has 288 atoms, and two boundaries about 16 Å apart, which an inversion makes alike. r²SCAN relaxed its atoms (to 0.015 eV/Å, on a coarser mesh, and without the program's test for saddles) and its third vector. The energies are single points on a mesh of 16 k-points in the whole zone, in a single layer along the normal, with a Gaussian smearing of 0.15 eV extrapolated to none, and with the search for lower electronic states on. Those in PBEsol and RPBE are on r²SCAN's structures, scaled evenly to each method's own bulk volume. The plane waves fade out smoothly around 540 eV in r²SCAN, 510 eV in PBEsol and 510 eV in RPBE. The segregation energy is the mean cost of moving a guest to the boundary from the perfect crystal, so a negative one favours the boundary. In the perfect crystal the guest has the lowest of 3 forms that r²SCAN relaxed, in holes that a learned potential proposed or in an atom's place. That cell is fixed, and has 144 sites and 64 k-points. Any of the host's atoms that are gained or lost count at the bulk's energy. The clean boundary has the same cutoffs and k-points.", "method_of_the_resistance": "Landauer transmission at zero bias between two semi-infinite perfect crystals, from plane-wave PAW DFT in our DFT code, in r²SCAN, PBEsol and LAK (the meta-GGA of Lebeda, Aschebrock and Kümmel), all on one structure. The junction's potential comes from a slab of 410 atoms, with about 15 Å or more of each crystal, k-points that span 38 Å or more, a Gaussian smearing of 0.1 eV and no search for lower electronic states. Each crystal's potential comes from a bulk run of its own. The plane waves fade out smoothly around 540 eV in r²SCAN, 510 eV in PBEsol and 570 eV in LAK. The conductance per area, G, is averaged over the electrons' energies at 300 K, with the atoms at rest, and is summed over 42 inequivalent k-points in r²SCAN, on a fixed mesh of 10×8. With G₁ and G₂ the perfect crystals' ballistic conductances, the specific resistance is 1/G − (1/G₁ + 1/G₂)/2, a formula that takes the arriving electrons' directions to be randomised. 1 fΩ m² is 10⁻¹⁵ Ω m². The junction is one boundary of the periodic cell, cut midway to the next on each side, and not relaxed again. The program's second, refined self-consistent run was left out.", "structure_found_by": "The clean boundary is the lowest that r²SCAN relaxed after a search on learned potentials. Each of its repeats was given 4 guests. 2 independent searches, and one more from their best, made 2,517 trials on the learned PET-MAD-XS, many with annealing, that varied the guests' places and the host's atoms. The learned PET-MAD ranked the best, and another learned potential annealed the lowest again. r²SCAN relaxed 11 candidates, and this is the lowest that ended soundly, as the relaxation's mesh ranked them. No larger repeat was tried, and the search kept the boundary to a layer about 10 Å thick. The host could rebuild, so the added resistance includes any change of the host's own form, and the segregation energy any gain that the clean boundary's search had missed.", "tests": "For three lone O and C atoms at such boundaries in Ru and Cu, finer meshes at the boundary changed the segregation energy by at most 0.025 eV (2.5%). A finer sum over k-points, with 15 Å of each crystal in place of 11, changed the added resistance by at most 3% of itself. Thicker grains weren't tested with a guest. Without one, grains about 1.7 times as thick changed the resistance by 7% in MoSi2, by 4% in Cu and by under 2% in seven other conductors. On 15 ordered grain boundaries in 11 conductors, 25 Å of each crystal in the slab changed the resistance by at most 0.5%. As a second code, SIESTA with TBtrans repeated 21 of our smaller general boundaries and faults in PBEsol, on the same structures and by the same formula. Of those, 9 had guests, and all were drawn at random. Our DFT code's whole resistance differed from SIESTA's by a median 0.9%, and by at most 19%.", "lab_check": "We found no usable measurement of what a known amount of an impurity adds to a boundary's resistance. On elemental metals' clean boundaries this method missed its lab check, as in earlier studies, since real polycrystals resisted up to several times as much. These energies haven't been compared with measurements.", "geometry": {"chosen": "At random, from the boundaries with unlike planes on the two sides that fit a small periodic cell, are turned by over 15° and lie over 10° from a symmetric one, leaving out those near Σ3 to Σ11. It stands for a general boundary, but isn't a draw from a real film's.", "lower grain": {"plane": "(-2 -13 5)", "along_x": "[-1 -1 -3]"}, "upper grain": {"plane": "(-3 -3 2)", "along_x": "[-1 -1 -3]"}, "disorientation_deg": 33.6, "that_smallest_equivalent_rotation's_axis_from_the_boundary's_normal_deg": 90, "sigma": 33, "largest_strain_of_either_grain_in_the_plane_percent": 0.0, "r²SCAN_lattice_constants_A": [3.151, 3.151, 3.151]}, "guests_per_nm2": 2.86, "segregation_energy_eV": {"r²SCAN": -2.81, "PBEsol": -2.79, "RPBE": -2.65}, "resistance": {"r²SCAN": {"specific_resistance_fOhm_m2": 0.972, "conductance_per_fOhm_m2": 0.5568, "perfect_crystal's_ballistic_conductance_per_fOhm_m2": {"lower grain": 1.22, "upper grain": 1.21}, "percent_of_channels_reflected": {"lower grain": 54.5, "upper grain": 53.8}, "percent_that_must_reflect_for_want_of_a_channel_at_the_same_wavevector_of_this_cell": {"lower grain": 6.0, "upper grain": 4.0}, "change_in_the_resistance_on_every_other_k_point_percent": 1.0}, "PBEsol": {"specific_resistance_fOhm_m2": 0.937, "conductance_per_fOhm_m2": 0.5768, "perfect_crystal's_ballistic_conductance_per_fOhm_m2": {"lower grain": 1.27, "upper grain": 1.24}, "percent_of_channels_reflected": {"lower grain": 54.4, "upper grain": 53.6}, "percent_that_must_reflect_for_want_of_a_channel_at_the_same_wavevector_of_this_cell": {"lower grain": 5.0, "upper grain": 4.0}, "change_in_the_resistance_on_every_other_k_point_percent": 1.2}, "LAK": {"specific_resistance_fOhm_m2": 1.03, "conductance_per_fOhm_m2": 0.5322, "perfect_crystal's_ballistic_conductance_per_fOhm_m2": {"lower grain": 1.18, "upper grain": 1.17}, "percent_of_channels_reflected": {"lower grain": 54.9, "upper grain": 54.4}, "percent_that_must_reflect_for_want_of_a_channel_at_the_same_wavevector_of_this_cell": {"lower grain": 6.0, "upper grain": 5.0}, "change_in_the_resistance_on_every_other_k_point_percent": 0.6}}, "its_range_across_methods_as_percent_of_their_mean": 9.2, "resistivity_that_one_such_boundary_across_a_line_every_10_nm_would_add_uOhm_cm": {"r²SCAN": 9.72, "PBEsol": 9.37, "LAK": 10.3}, "the_clean_boundary": {"r²SCAN_energy_J_m2": 2.08, "specific_resistance_fOhm_m2": {"r²SCAN": 0.838, "PBEsol": 0.813, "LAK": 0.886}}, "added_resistance": {"fOhm_m2": {"r²SCAN": 0.134, "PBEsol": 0.124, "LAK": 0.14}, "as_percent_of_the_clean": {"r²SCAN": 16.0, "PBEsol": 15.2, "LAK": 15.8}, "agreement": "Every method has the resistance rise.", "fOhm_m2_on_every_other_k_point": {"r²SCAN": 0.132, "PBEsol": 0.125, "LAK": 0.136}}, "the_boundary": {"about": "In r²SCAN, against the perfect crystal with as many atoms. An atom is disturbed if its dozen or so nearest neighbours lie, as a root mean square, over 0.27 Å from their places on either side. Those counts, the distances and the holes are of the host's atoms alone. A guest's neighbours reach to 1.25 times its shortest bond to another element, allowing for the atoms' sizes.", "guests": [{"height_over_the_boundary's_plane_A": 1.2, "neighbours_A": [["Mo", 2.07], ["Mo", 2.11], ["Mo", 2.15], ["Mo", 2.16], ["Mo", 2.19]], "Voronoi_volume_A3": 11.4, "Bader_charge_e": -1.22}, {"height_over_the_boundary's_plane_A": 1.2, "neighbours_A": [["Mo", 2.07], ["Mo", 2.11], ["Mo", 2.15], ["Mo", 2.16], ["Mo", 2.19]], "Voronoi_volume_A3": 11.4, "Bader_charge_e": -1.22}, {"height_over_the_boundary's_plane_A": 0.1, "neighbours_A": [["Mo", 2.09], ["Mo", 2.13], ["Mo", 2.14], ["Mo", 2.15], ["Mo", 2.17]], "Voronoi_volume_A3": 11.2, "Bader_charge_e": -1.23}, {"height_over_the_boundary's_plane_A": 0.1, "neighbours_A": [["Mo", 2.09], ["Mo", 2.13], ["Mo", 2.14], ["Mo", 2.15], ["Mo", 2.17]], "Voronoi_volume_A3": 11.2, "Bader_charge_e": -1.23}], "the_guest_in_the_bulk": {"sort": "an added atom", "neighbours_A": [["Mo", 1.94], ["Mo", 1.94], ["Mo", 2.12], ["Mo", 2.2], ["Mo", 2.28], ["Mo", 2.42]], "Voronoi_volume_A3": 9.8, "Bader_charge_e": -1.28}, "with_the_guests": {"repeat's_area_A2": 139.7, "excess_volume_A3_per_A2": 0.38, "disturbed_atoms_per_nm2": 34.4, "thickness_of_their_layer_A": 6.4, "change_in_pairs_within_3.8_A_per_nm2": {"Mo–Mo": -18.6}, "shortest_distances_A": {"Mo–Mo": {"here": 2.56, "in_the_bulk": 2.73}}, "roomiest_hole's_distance_to_its_atoms_A": {"here": 2.26, "in_the_bulk": 1.76}}, "clean": {"repeat's_area_A2": 139.7, "excess_volume_A3_per_A2": 0.24, "disturbed_atoms_per_nm2": 31.5, "thickness_of_their_layer_A": 5.3, "change_in_pairs_within_3.8_A_per_nm2": {"Mo–Mo": -8.6}, "shortest_distances_A": {"Mo–Mo": {"here": 2.5, "in_the_bulk": 2.73}}, "roomiest_hole's_distance_to_its_atoms_A": {"here": 2.09, "in_the_bulk": 1.76}}}, "structure": {"repeat_in_the_plane_A": [[10.4499, 0.0, 0.0], [0.0, 13.3676, 0.0]], "lower_crystal": {"fills_the_heights_below_A": 0.0, "vectors_A": [[-5.225, 0.0, 0.0], [0.0, -13.3676, 0.0], [0.475, 5.1985, 0.2239]], "atoms_A": [["Mo", 2.375, 4.085, -0.112]]}, "atoms_between_A": [["Mo", 8.073, 9.276, 0.104], ["Mo", 2.848, 9.276, 0.104], ["Mo", 8.55, 1.116, 0.329], ["Mo", 3.325, 1.116, 0.329], ["Mo", 9.025, 6.318, 0.574], ["Mo", 3.8, 6.318, 0.574], ["Mo", 9.498, 11.51, 0.783], ["Mo", 4.273, 11.51, 0.783], ["Mo", 4.748, 3.35, 1.006], ["Mo", 9.973, 3.35, 1.006], ["Mo", 5.229, 8.538, 1.247], ["Mo", 0.004, 8.538, 1.247], ["Mo", 5.708, 0.375, 1.454], ["Mo", 0.483, 0.375, 1.454], ["Mo", 0.942, 5.572, 1.683], ["Mo", 6.167, 5.572, 1.683], ["Mo", 6.652, 10.761, 1.908], ["Mo", 1.427, 10.761, 1.908], ["Mo", 7.126, 2.608, 2.129], ["Mo", 1.901, 2.608, 2.129], ["Mo", 7.592, 7.789, 2.355], ["Mo", 2.367, 7.789, 2.355], ["Mo", 2.856, 12.995, 2.572], ["Mo", 8.081, 12.995, 2.572], ["Mo", 3.321, 4.832, 2.808], ["Mo", 8.546, 4.832, 2.808], ["Mo", 3.802, 10.011, 3.006], ["Mo", 9.027, 10.011, 3.006], ["Mo", 9.491, 1.86, 3.226], ["Mo", 4.266, 1.86, 3.226], ["Mo", 9.969, 7.046, 3.51], ["Mo", 4.744, 7.046, 3.51], ["Mo", 5.235, 12.251, 3.677], ["Mo", 0.01, 12.251, 3.677], ["Mo", 5.695, 4.084, 3.924], ["Mo", 0.47, 4.084, 3.924], ["Mo", 6.195, 9.269, 4.169], ["Mo", 0.97, 9.269, 4.169], ["Mo", 6.659, 1.107, 4.347], ["Mo", 1.434, 1.107, 4.347], ["Mo", 7.082, 6.288, 4.589], ["Mo", 1.857, 6.288, 4.589], ["Mo", 7.6, 11.518, 4.803], ["Mo", 2.375, 11.518, 4.803], ["Mo", 8.066, 3.367, 5.041], ["Mo", 2.841, 3.367, 5.041], ["Mo", 3.323, 8.528, 5.248], ["Mo", 8.548, 8.528, 5.248], ["Mo", 3.803, 0.411, 5.448], ["Mo", 9.028, 0.411, 5.448], ["Mo", 9.484, 5.515, 5.718], ["Mo", 4.26, 5.515, 5.718], ["Mo", 9.982, 10.788, 5.815], ["Mo", 4.757, 10.788, 5.815], ["Mo", 5.216, 2.619, 6.111], ["Mo", -0.009, 2.619, 6.111], ["Mo", 5.618, 7.901, 6.481], ["Mo", 0.393, 7.901, 6.481], ["Mo", 6.177, 12.965, 6.591], ["Mo", 0.952, 12.965, 6.591], ["Mo", 1.393, 4.688, 6.92], ["Mo", 6.618, 4.688, 6.92], ["Mo", 7.351, 9.969, 7.122], ["Mo", 2.126, 9.969, 7.122], ["Mo", 7.643, 1.921, 7.213], ["Mo", 2.418, 1.92, 7.213], ["Mo", 7.908, 6.942, 7.325], ["Mo", 2.683, 6.942, 7.325], ["Mo", 8.538, 12.397, 7.618], ["Mo", 3.313, 12.397, 7.618], ["Mo", 5.057, 1.442, 8.379], ["Mo", 10.282, 1.442, 8.379], ["Mo", -0.003, 10.582, 8.434], ["Mo", 5.222, 10.582, 8.434], ["Mo", 5.192, 6.166, 8.455], ["Mo", 10.417, 6.166, 8.455], ["O", 5.22, 12.731, 8.521], ["O", -0.005, 12.731, 8.521], ["Mo", 3.86, 3.863, 8.743], ["Mo", 9.085, 3.863, 8.743], ["Mo", 9.159, 8.406, 9.071], ["Mo", 3.934, 8.406, 9.071], ["O", 2.645, 12.717, 9.598], ["O", 7.87, 12.717, 9.598], ["Mo", 2.4, 6.004, 9.72], ["Mo", 7.625, 6.003, 9.72], ["Mo", 7.659, 1.494, 9.735], ["Mo", 2.434, 1.494, 9.735], ["Mo", 7.766, 10.575, 9.781], ["Mo", 2.541, 10.575, 9.781], ["Mo", 0.988, 3.767, 10.167], ["Mo", 6.213, 3.767, 10.167], ["Mo", 6.301, 8.319, 10.241], ["Mo", 1.076, 8.319, 10.241], ["Mo", 6.01, 12.708, 10.498], ["Mo", 0.785, 12.708, 10.498], ["Mo", 4.784, 6.041, 11.018], ["Mo", 10.009, 6.041, 11.018], ["Mo", 4.784, 1.643, 11.04], ["Mo", 10.009, 1.643, 11.04], ["Mo", 10.059, 10.473, 11.135], ["Mo", 4.834, 10.473, 11.135], ["Mo", 3.338, 3.8, 11.601], ["Mo", 8.563, 3.8, 11.601], ["Mo", 3.307, 12.733, 11.686], ["Mo", 8.532, 12.733, 11.686], ["Mo", 3.368, 8.26, 11.693], ["Mo", 8.593, 8.26, 11.693], ["Mo", 7.147, 6.025, 12.328], ["Mo", 1.922, 6.025, 12.328], ["Mo", 7.133, 1.6, 12.364], ["Mo", 1.908, 1.6, 12.364], ["Mo", 7.156, 10.488, 12.409], ["Mo", 1.931, 10.488, 12.409], ["Mo", 0.495, 3.816, 12.985], ["Mo", 5.72, 3.816, 12.985], ["Mo", 5.739, 8.254, 13.027], ["Mo", 0.514, 8.254, 13.027], ["Mo", 0.478, 12.746, 13.069], ["Mo", 5.703, 12.746, 13.069], ["Mo", 9.528, 6.018, 13.674], ["Mo", 4.303, 6.018, 13.674], ["Mo", 4.271, 1.596, 13.701], ["Mo", 9.496, 1.596, 13.701], ["Mo", 4.284, 10.504, 13.732], ["Mo", 9.509, 10.504, 13.732], ["Mo", 8.094, 3.812, 14.352], ["Mo", 2.869, 3.812, 14.352], ["Mo", 2.878, 8.251, 14.373], ["Mo", 8.103, 8.251, 14.373], ["Mo", 8.085, 12.738, 14.402], ["Mo", 2.86, 12.738, 14.402], ["Mo", 1.453, 6.025, 15.026], ["Mo", 6.678, 6.025, 15.026], ["Mo", 6.654, 1.597, 15.056], ["Mo", 1.429, 1.597, 15.056], ["Mo", 1.432, 10.501, 15.068], ["Mo", 6.657, 10.501, 15.068], ["Mo", 0.019, 8.259, 15.705], ["Mo", 5.244, 8.259, 15.704], ["Mo", 0.019, 3.805, 15.705], ["Mo", 5.244, 3.805, 15.705], ["Mo", -0.001, 12.738, 15.743], ["Mo", 5.224, 12.738, 15.743]], "upper_crystal": {"fills_the_heights_above_A": 16.055, "vectors_A": [[0.0, -4.4559, 0.0], [5.225, 0.0, 0.0], [-1.425, 2.2279, 0.6717]], "atoms_A": [["Mo", 10.462, 12.723, 15.719]]}}, "run_times": ["search for the boundary's low forms, on the learned potentials PET-MAD-XS and PET-MAD, 3 runs: 4,538 to 4,562 s each on 32 vCPUs (AMD EPYC, Intel Xeon).", "anneals by molecular dynamics, and relaxations with a learned potential, and not DFT (288 atoms): 363 s on one shared H100.", "r²SCAN relaxation of a form of the boundary, in our DFT code, 11 runs (288 atoms): 20 to 30 s each on one H100.", "r²SCAN single points of the grains' perfect crystals, in our DFT code, 2 runs (1 atoms): 9 to 13 s each on one H200.", "r²SCAN relaxation of the clean boundary, in our DFT code (280 atoms): 13 s on one H200.", "relaxations of the guest in the perfect crystal's holes, on the learned potential PET-MAD (145 atoms): 72 s on 32 vCPUs (AMD EPYC).", "r²SCAN relaxation of the guest in the perfect crystal, in our DFT code, 3 runs (144 to 145 atoms): 22 to 33 s each on one H200.", "r²SCAN single point of the perfect supercell, in our DFT code, 2 runs (144 atoms): 8 to 79 s each on one H200.", "r²SCAN single point of the guest in the perfect crystal, in our DFT code (145 atoms): 90 s on one H200.", "PBEsol relaxation of the bulk, in our DFT code (1 atoms): 7 s on 16 vCPUs (AMD EPYC).", "PBEsol single point of the guest in the perfect crystal, in our DFT code (145 atoms): 57 s on one H200.", "PBEsol single point of the perfect supercell, in our DFT code (144 atoms): 38 s on one H200.", "RPBE relaxation of the bulk, in our DFT code (1 atoms): 9 s on 16 vCPUs (AMD EPYC).", "RPBE single point of the guest in the perfect crystal, in our DFT code (145 atoms): 58 s on one H200.", "RPBE single point of the perfect supercell, in our DFT code (144 atoms): 38 s on one H200.", "r²SCAN single point of the bicrystal with its guests, in our DFT code (288 atoms): 180 s on one H100.", "PBEsol single point of the bicrystal with its guests, in our DFT code (288 atoms): 96 s on one H100.", "PBEsol single points of the grains' perfect crystals, in our DFT code (1 atoms): 11 s on one H200.", "RPBE single point of the bicrystal with its guests, in our DFT code (288 atoms): 100 s on one H100.", "RPBE single points of the grains' perfect crystals, in our DFT code (1 atoms): 14 s on one H200.", "r²SCAN single point of the bicrystal, in our DFT code (280 atoms): 155 s on one H200.", "PBEsol single point of the bicrystal, in our DFT code (280 atoms): 84 s on one H200.", "RPBE single point of the bicrystal, in our DFT code (280 atoms): 87 s on one H200.", "r²SCAN transmission in our DFT code (410 atoms): 770 s on one H100.", "transmission in our DFT code, with no result as it stopped with an error: 2 s on one H100.", "PBEsol transmission in our DFT code (410 atoms): 9,637 s on 32 vCPUs (AMD EPYC).", "LAK transmission in our DFT code (410 atoms): 850 s on one H100.", "r²SCAN transmission in our DFT code (406 atoms): 482 s on one H200.", "PBEsol transmission in our DFT code (406 atoms): 444 s on one H200.", "LAK transmission in our DFT code (406 atoms): 528 s on one H200.", "r²SCAN relaxation of the boundary with its guests taken out again, in our DFT code (280 atoms): 35 s on one H100."]}